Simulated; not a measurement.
{"formula": "K2Se2O7", "space_group": "C2/c", "property": "electronic permittivity and Born charges", "method": {"name": "HSE06 perturbation theory, with the ions held, on the structure from r²SCAN", "program": "dft", "known_error": "In our tests of HSE06 on 19 crystals without moments, the electronic permittivity was typically 2% from the measured one, and at worst 35% too low."}, "notes": ["The indices and the reflectance, at normal incidence, hold well below the gap and above the vibrations, and the polarisability is by Clausius and Mossotti's relation. A single permittivity is a mean over directions, and the single index and the reflectance follow from the mean electronic permittivity. The principal indices are listed lowest first, and the birefringence is their spread.", "Tensors have x along a and y in the plane of a and b, and a Born tensor is that of the atom at its site's listed position, with a row for each direction of the field. An element's sites are numbered in the structure's order.", "The structure's stability wasn't tested in HSE06.", "The remaining notes are on the crystal's structure and ground state.", "The gap in r²SCAN is typically 20 to 30% too narrow, by our tests."], "caution": "The crystal's structure or ground state is in some doubt; see the notes after the results.", "structure": {"cell": {"a": 12.833, "b": 7.536, "c": 7.499, "beta": 93.84}, "sites": [["K", "8f", 0.1454, 0.1469, 0.3668], ["Se", "8f", 0.1064, 0.321, 0.8717], ["O", "4e", 0, 0.5655, 0.25], ["O", "8f", 0.0557, 0.1988, 0.0216], ["O", "8f", 0.1632, 0.2001, 0.7279], ["O", "8f", 0.174, 0.4889, 0.9462]], "relaxed_in": "r²SCAN", "starting_structure": "a calculated one from the Materials Project"}, "values": {"electronic_permittivity": 2.43, "refractive_index": 1.56, "principal_refractive_indices": [1.539, 1.539, 1.6], "birefringence": 0.062, "reflectance_below_the_gap": 0.048, "electronic_polarisability_Å3_per_formula_unit": 14.0, "electronic_permittivity_tensor": [[2.51, 0, 0.09], [0, 2.37, 0], [0.09, 0, 2.42]], "born_charges_e": [{"site": "K", "mean": 1.28, "tensor": [[1.24, -0.07, -0.09], [-0.14, 1.33, 0.01], [-0.03, -0.07, 1.28]]}, {"site": "Se", "mean": 3.14, "tensor": [[3.48, -0.59, 0.47], [0.12, 2.73, 0.12], [0.36, -0.43, 3.22]]}, {"site": "O1", "mean": -1.62, "tensor": [[-2.38, 0, -1.15], [0, -0.9, 0], [-1.07, 0, -1.59]]}, {"site": "O2", "mean": -1.2, "tensor": [[-1.06, -0.05, 0.12], [-0.17, -1.12, 0.24], [0.26, 0.41, -1.43]]}, {"site": "O3", "mean": -1.2, "tensor": [[-1.22, 0.31, 0.3], [0.13, -1.14, -0.25], [0.16, -0.12, -1.26]]}, {"site": "O4", "mean": -1.21, "tensor": [[-1.26, -0.33, -0.22], [-0.32, -1.35, -0.21], [-0.22, -0.23, -1.02]]}]}, "ground_state": {"method": "r²SCAN", "program": "dft", "energy_above_hull_meV_per_atom": 0, "magnetic_order": "none"}, "notes_on_the_results": {"notes": ["The remaining notes are on the crystal's structure and ground state.", "Learned potentials relaxed some other structures of this formula and put them higher, and DFT didn't calculate them, so one may still be lower."]}, "run_times": {"this_property": ["HSE06 single point (22 atoms, 9 k-points): 12 s on 16 vCPUs (AMD EPYC).", "HSE06 DFPT permittivity and Born charges with their ground state (22 atoms, 9 k-points, further k-points of its own for the field's response): 59 s on 16 vCPUs (AMD EPYC).", "Together these used 19 vCPU-minutes."]}}